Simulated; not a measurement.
{"formula": "CsMn(CO3)2", "space_group": "P-1", "property": "Bader charges", "method": {"name": "r²SCAN+U (U = 1.7 eV on Mn), with Bader's analysis of the density", "program": "our DFT code", "known_error": "In our tests on over 100 crystals, our DFT code's and VASP's mean charges of an element differed by 0.01 e in the median, and by about 0.3 e at most, in perchlorates, where our DFT code's match a calculation with all the electrons."}, "notes": ["Sites are numbered by element in the order of the structure's list, and are given only where an element's atoms differ by 0.05 e or more.", "A Bader charge is not an oxidation state: in a salt it's usually smaller, and in an alloy it also counts how the atoms share the space.", "Our own script averages the atoms' charges, and gives any maximum of the density on a bond between two like atoms of a non-metal or metalloid to those atoms.", "The remaining notes are on the crystal's structure and ground state.", "In our tests on oxides, the gap in r²SCAN with a U missed measured ones by 0.5 eV on average, and was about as often too wide as too narrow.", "r²SCAN+U can choose the wrong magnetic order, or give one to a crystal that really has none."], "structure": {"cell": {"a": 4.717, "b": 4.93, "c": 7.355, "alpha": 92.45, "beta": 106.38, "gamma": 118.21}, "sites": [["Cs", "1a", 0, 0, 0], ["Mn", "1g", 0, 0.5, 0.5], ["C", "2i", 0.4414, 0.2382, 0.6627], ["O", "2i", 0.201, 0.2956, 0.6679], ["O", "2i", 0.2767, 0.5287, 0.3429], ["O", "2i", 0.407, 0.9728, 0.6816]], "relaxed_in": "r²SCAN+U (U = 1.7 eV on Mn)", "starting_structure": "a guess, made by putting other elements into another crystal's structure, and relaxing or resizing it with learned potentials"}, "values": {"mean_charges_e": {"Cs": 0.91, "Mn": 1.93, "C": 2.37, "O": -1.26}, "charges_of_unlike_sites_e": {"O1": -1.24, "O2": -1.25, "O3": -1.3}, "mean_basin_volumes_Å3": {"Cs": 36.0, "Mn": 8.1, "C": 3.2, "O": 14.6}}, "ground_state": {"method": "r²SCAN+U", "program": "our DFT code", "energy_above_hull_meV_per_atom": 0, "magnetic_order": "antiferromagnetic"}, "notes_on_the_results": {"notes": ["The basins leave out 2% of the cell, where the density is under 0.001 electrons per bohr³."]}, "run_times": {"this_property": ["Our DFT code, r²SCAN+U single point with Bader charges (20 atoms, 144 k-points, spin-polarised): 44 s on 16 vCPUs (Intel Xeon)."]}}